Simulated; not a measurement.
{"formula": "FeNiCu2", "space_group": "R3m", "property": "magnetic ground state among collinear orders", "method": {"name": "r²SCAN", "program": "dft", "known_error": "On metals of V to Ni other than oxides and halides in our tests, it told rightly whether a magnet has a net moment or is an antiferromagnet in 82 of 96, made strong magnets' net moments 14% too large on average, and gave moments to 13 of 22 that have no magnetic order. Its competing phases and elements may have used any of our builds. Put on one zero, their energies agreed within 0.13 meV per atom in nine of ten, but about one magnetic run in fifty ended in another state."}, "notes": ["The moments are spins alone, and a site's is that within a sphere whose radius is about 0.4 of its atom's shortest bond.", "r²SCAN puts the magnetic metals Cr, Fe and Co too low in energy beside many of their compounds, so one that has been made can seem unstable, most of all where that element is among its competing phases.", "Plain r²SCAN's moments in the antiferromagnetic metals that we tested were about right where the measured ones are large, but 1 to 2 μB too high where those are about 2 μB or less. Plain r²SCAN also gives moments, small or large, to many metals that have no magnetic order."], "caution": "Some of these results are doubtful; see the notes after them.", "structure": {"cell": {"a": 2.515, "c": 24.843}, "sites": [["Fe", "3a", 0, 0, 0], ["Ni", "3a", 0, 0, 0.2526], ["Cu", "3a", 0, 0, 0.5028], ["Cu", "3a", 0, 0, 0.7526]], "relaxed_in": "r²SCAN", "starting_structure": "a calculated one from the Alexandria database"}, "values": {"magnetic_order": "antiferromagnetic", "kind_of_order_is_decided_in_this_method": false, "net_moment_μB_per_formula_unit": 0.0, "site_moments_μB": {"Fe": [2.9, -2.9], "Ni": [0.73, -0.73]}, "list_of_orders": [{"order": "the ground state's order (spins opposed in none of the Fe–Fe pairs at 2.52 Å and all at 8.40 Å)", "energy_meV_per_magnetic_atom": -1.1}, {"order": "spins opposed in none of the Fe–Fe pairs at 2.52 Å and half at 8.40 Å", "energy_meV_per_magnetic_atom": -0.2}, {"order": "parallel spins", "energy_meV_per_magnetic_atom": 0}, {"order": "spins opposed in 1/3 of the Fe–Fe pairs at 2.52 Å and 1/6 at 8.40 Å", "energy_meV_per_magnetic_atom": 73}]}, "ground_state": {"method": "r²SCAN", "program": "dft", "energy_above_hull_meV_per_atom": 94}, "notes_on_the_results": {"notes": ["By their coarse meshes of k-points, the list's energies can be several meV off.", "The magnetic order is undecided, since the lowest states are too close to rank with confidence. One of them has a net moment of 3.4 μB per formula unit, and the values are for another. Spins are parallel out to 6.14 Å, and opposed in all of the Fe–Ni pairs at 6.28 Å and in none at 6.64 Å. The spins form (001) layers 2.0 to 6.3 Å apart, two up and two down.", "This is the lowest state found from ten collinear starts. The list's distances and energies, per Fe or Ni atom, are from rougher runs with fewer k-points, on the structure relaxed from parallel spins. With the two compared states relaxed and with the full k-points, this state lies 0.5 meV per Fe or Ni atom below parallel spins. The list leaves out further states, from +73 up."]}}